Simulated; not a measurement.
{"formula": "RbPuBrCl3", "space_group": "C2/m", "property": "Bader charges", "method": {"name": "r²SCAN+U (U = 1 eV on Pu), with Bader's analysis of the density", "program": "our DFT code", "known_error": "In our tests on over 100 crystals, our DFT code's and VASP's mean charges of an element differed by 0.01 e in the median, and by about 0.3 e at most, in perchlorates, where our DFT code's match a calculation with all the electrons."}, "notes": ["A Bader charge is not an oxidation state: in a salt it's usually smaller, and in an alloy it also counts how the atoms share the space.", "Our own script averages the atoms' charges, and gives any maximum of the density on a bond between two like atoms of a non-metal or metalloid to those atoms.", "The values leave out spin–orbit coupling.", "The remaining notes are on the crystal's structure and ground state.", "With spin–orbit coupling a gap in r²SCAN+U is usually too narrow, so it needn't be nearer the real one than the gap without.", "r²SCAN+U can choose the wrong magnetic order, or give one to a crystal that really has none."], "caution": "The crystal's structure or ground state is in some doubt; see the notes after the results.", "structure": {"cell": {"a": 13.902, "b": 7.355, "c": 9.746, "beta": 129.67}, "sites": [["Rb", "4i", 0.1042, 0, 0.4004], ["Pu", "4i", 0.3709, 0, 0.0682], ["Br", "4g", 0, 0.2425, 0], ["Cl", "4i", 0.4004, 0, 0.608], ["Cl", "8j", 0.1713, 0.2262, 0.7802]], "relaxed_in": "r²SCAN+U (U = 1 eV on Pu)", "starting_structure": "a calculated one from the Alexandria database"}, "values": {"mean_charges_e": {"Rb": 0.89, "Pu": 2.04, "Br": -0.7, "Cl": -0.74}, "mean_basin_volumes_Å3": {"Rb": 29.8, "Pu": 20.7, "Br": 37.6, "Cl": 33.7}}, "ground_state": {"method": "r²SCAN+U", "program": "our DFT code", "energy_above_hull_meV_per_atom": 34, "magnetic_order": "ferromagnetic", "kind_of_order_is_decided_in_this_method": false}, "notes_on_the_results": {"notes": ["The remaining notes are on the crystal's structure and ground state.", "The ground state's moments on plutonium are the spins alone, without the orbital moments that spin–orbit coupling brings. The real moments on plutonium, and their order, may be quite different, or they may vanish.", "The magnetic order is undecided, since the lowest states are too close to rank with confidence."]}, "run_times": {"this_property": ["Our DFT code, r²SCAN+U single point with Bader charges (12 atoms, 128 k-points, spin-polarised): 41 s on 16 vCPUs (Intel Xeon)."]}}